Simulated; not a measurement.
{"film": "amorphous InGaZnO₄", "defect": "one added H", "series": "Added H atoms in amorphous InGaZnO₄, from site to site", "method": "Plane-wave PAW DFT in our DFT code, at the one k-point (¼, ¼, ¼) and at the film's own fixed lattice. r²SCAN found the structures, with the middle of a smooth cutoff at 330 eV in the searches and then at 540 eV. HSE06, DD-PBE0 and HISS are single points at those structures, at 510 eV. DD-PBE0 has 1/ε∞ = 0.276 of exact exchange, by the film's calculated ε∞, and HISS is a double range-separated hybrid. An even number of electrons was relaxed without spin, and then tested for a lower magnetic state in r²SCAN, but in the hybrids only at saddles with a narrow gap. \"HSE06, relaxed\" is no single point, but has each structure converged again in HSE06. At each charge DFT relaxed starting structures about the site, and for a full shell that stayed there a learned potential proposed more. The lowest form at the site was taken, which needn't be the lowest in the cell. Where hops were searched, it then settled, step by step, into any lower minimum that it reaches with its electrons kept, either over less than 0.2 eV or, if that minimum is no hop away, by a way no higher than its lowest hop. Values are for the settled form unless they say otherwise. H was searched throughout one sphere, of radius 3.5 Å about an O, so its forms lie at different places. At +1 it's a hydroxyl. At −1 it was searched as H⁻ on metal, and separately as a hydroxyl beside two electrons that metals trap within 4.2 Å of the H, and a level takes the lower of those in each method unless it says otherwise. That second search mostly began by drawing two metals together as the O between them made way. It had no learned potential, hops or settling, so how fast its form arises is unknown, and charge 0 wasn't started from it. A formation energy has the Fermi level at the conduction edge, counts O from ½O₂ and H from ½H₂ at rest, and has Kumagai and Oba's correction for a charge's images. A level (q/q′) is the Fermi level at which those charges tie. Levels are counted from the same method's conduction edge in the perfect cell, with its atoms at rest, so a negative one is in the gap and a positive one in the band. That edge is at Γ, from a 2×2×2 mesh. Electrons that spread over more than a quarter of the atoms are the band's, and give no value. Atoms' shares and charges, lengths and harmonic wavenumbers are r²SCAN's. A free energy adds the ideal gas and three modes for each atom that comes or goes, and no other change in the film's vibrations or edges. To see whether the glass itself had relaxed, each full shell's form was undone, with any missing O put back in the best of up to 25 holes. A form one hop away wasn't, and may include such a gain. It's the end of one of the lowest few hops, and others may end lower. In, Ga and Zn count as bonded to O within 2.65, 2.35 and 2.5 Å, and to H within 2.45, 2.2 and 2.25. A bond to O is broken or made if it passes that by 0.15 Å on both sides. Coordinates are in Å from the O, the vacant site, the H or the middle of two H.", "film's_making": "The film is modelled by 8 cubic, periodic and stoichiometric cells of 168 atoms, with no surface and no hydrogen of their own. A learned potential cooled each from a melt, at 10 K/ps from 1,900 to 700 K, at no pressure. r²SCAN relaxed the cells to zero pressure, though a cube keeps a shear stress of about 1 GPa, and aged them: it put a vacancy (neutral, and +2) or a proton at each O, or a hydride beside each metal atom, relaxed, undid that and relaxed again, and kept any form that was over 0.04 eV lower with no O–O or metal–metal bond. A wider search can still find lower ones. A sputtered or ALD film isn't made so, and its structure may differ.", "known_errors": "At 34 sites r²SCAN's search was repeated with twice the effort and another seed. Of their 60 forms, 49 kept their energy within 0.05 eV. Seven came out lower, by up to 0.4 eV (about 30% of r²SCAN's gap), and four higher, by up to 0.75. Forms in five compositions were relaxed again in cells eight times as large, in r²SCAN at the lower cutoff and with no new search. Some bare vacancies then gave their electrons to the band, and fell by 0.4 to 1.5 eV (30% of r²SCAN's gap or more), so the small cell can hold forms that a film wouldn't. They were all three neutral ones whose filled level lay within 0.3 eV of the conduction edge, three of 13 from there to 0.7, and seven of nine at +1 within 0.6, but none of 13 deeper forms. With electrons kept at the defect, 39 levels moved by 0.05 eV (root mean square; 4% of that gap), and 81 formation energies by 0.06, but 20 others, in which more than five atoms move over 0.5 Å, by 0.18 (15%). At the same structures, 16 r²SCAN levels differed in VASP by 0.04 eV, and 40 formation energies by 0.07 (root mean squares; 3 and 5% of the gap). From each method's conduction edge, 29 levels lay on average 0.57 eV higher in r²SCAN than in the RPA with G₀W₀'s edge, and 0.40 higher in HSE06 (19 and 14% of G₀W₀'s gap). DD-PBE0's and HISS's differed from the RPA's by 2 and 5% of it (root mean squares), though their gaps are 17% wider. Those tests were made before the hydroxyl was searched at −1. With about twice the starts its energy stayed within 0.05 eV at 17 of 24 sites, fell at six, by up to 0.3 eV (about 25% of r²SCAN's gap), and rose at one, by 0.4. A site then also starts from the whole cell's other minima, which lowered about one in eight, by a median of 0.3 eV and up to 1.2. Others may be missed by as much. In cells eight times as large, 20 forms with two electrons trapped beside one H were relaxed again too. Five of the nine whose filled level lay over r²SCAN's conduction edge or within 0.3 eV of it gave them to the band, but none of 11 deeper ones. With their electrons kept, their levels moved by 0.05 eV (root mean square; 3% of r²SCAN's gap). With the hydroxyl, 13 r²SCAN levels differed in VASP by 0.02 eV (2% of the gap), and 11 lay on average 0.57 eV over the RPA's, HSE06's 0.36 over, DD-PBE0's 0.04 under and HISS's 0.06 over (19, 12, 1 and 2% of G₀W₀'s gap). The correction for images puts its whole charge at the H, which by a model of two point charges lowers its level by about 0.02 eV.", "lab_check": "We found no measured thermodynamic level or formation energy of this defect in an amorphous film, so those and their trends with composition are unchecked. r²SCAN and HSE06 make H a shallow donor in crystalline ZnO, In₂O₃ and β-Ga₂O₃, as H or muonium is observed to be, while DD-PBE0 and HISS put its (+1/−1) level 0.3 eV under β-Ga₂O₃'s conduction edge. In dense amorphous InGaZnO₄ each method makes the lowest H⁺ stabler than the lowest H⁻ up to the conduction edge, in all eight cells, and in HSE06 no neutral atom was stable at any of 58 sites, as measured carriers and muons imply. A hydroxyl beside two trapped electrons, which was searched after that check, is stabler than the cell's lowest H⁺ at the edge in one of them in DD-PBE0 and HISS, and in none in r²SCAN or HSE06. With no bar set, H⁻'s filled level there (at the 50 or so sites where it stood out from the valence band) was on average 27% shallower in HSE06 than a measured state that grows with H but may be OH's, and 3 to 6% deeper in HISS and DD-PBE0. Five of hydrogen's harmonic wavenumbers in crystalline ZnO and In₂O₃ were 5.3% from measured ones in r²SCAN (root mean square, with the stretches' anharmonicity taken out), which just misses our bar of 5%. HSE06's gap of amorphous InGaZnO₄ is 21% under measured ones, and DD-PBE0's and HISS's are 8 to 9% over.", "cell": {"atoms": "In24 Ga24 Zn24 O96", "side_Å": 12.92, "film's_density_g/cm³": 5.84}, "site": "cell 3, site 72, an O that was chosen at random, apart from its cell's others", "cell's_gap_eV": {"r²SCAN": 1.26, "HSE06": 2.38, "DD-PBE0": 3.33, "HISS": 3.27, "HSE06, relaxed": 2.4}, "calculated_static_permittivity_in_the_correction": 13.1, "charges": [{"charge": "+1", "starting_structures": "59, of which 10 went to another place or bonding", "hydrogen_is": "a hydroxyl", "hydrogen": [{"nearest_O_Å": 0.973, "next_O_Å": 2.33, "between_those_O_Å": 3.22, "nearest_O's_metals": "Ga at 1.88 Å (4 O), Zn at 2.09 Å (5 O), Zn at 2.25 Å (5 O)", "Bader_charge_e": 0.6}], "from_the_chosen_site_Å": 5.78, "film's_change": {"furthest_move": "O by 0.48 Å", "bonds_made": "1 Ga–O"}, "atoms_within_3.5_Å_xyz": "H 0.00 0.00 0.00; O -0.42 0.85 -0.20; O 0.33 -2.27 -0.40; Ga 0.13 2.15 1.06; O 2.20 -0.38 0.90; O 1.30 -0.28 -2.11; Zn -2.34 0.33 -0.85; O -2.37 -0.77 0.95; Zn 0.24 1.39 -2.28; Zn 2.58 0.85 -0.52; O 0.09 -1.58 2.49; Ga 2.02 -2.14 0.38; Zn -1.42 -0.26 2.60; O -0.22 1.29 2.68; Ga 0.49 -1.97 -2.21; In -1.31 -2.75 0.86; O 1.86 2.53 0.61; In 1.56 -0.08 2.83; O -1.55 0.69 -2.78", "H's_wavenumbers_cm⁻¹": [3608, 992, 710], "formation_energy_eV": {"r²SCAN": -1.0, "HSE06": -0.82, "DD-PBE0": -0.44, "HISS": -0.51, "HSE06, relaxed": -0.77}, "of_which_the_images'_correction_in_r²SCAN_eV": 0.11, "to_add_for_a_free_energy_eV": {"for its H, against 0.05 bar of H₂": {"100 °C": 0.45}}}, {"charge": "0", "searched_without": "any start from the hydroxyl beside trapped electrons, which with one electron may be a form too, and the lowest", "starting_structures": "2, of which 1 trapped their charge elsewhere in the film and 1 gave electrons to the conduction band", "no_form": "r²SCAN found none here, and the hybrids weren't tried."}, {"charge": "−1", "searched_as": "H⁻ on metal", "starting_structures": "45, of which 14 went to another place or bonding and 9 gave electrons to the conduction band", "hydrogen_is": "H on metal", "hydrogen": [{"nearest_O_Å": 2.526, "its_metals": "Ga at 1.61 Å (3 O), Zn at 1.75 Å (3 O)", "Bader_charge_e": -0.4}], "from_the_chosen_site_Å": 2.78, "film's_change": {"furthest_move": "O by 1.93 Å", "move_over_0.5_Å": "7 O, 1 Ga and 2 Zn", "bonds_broken": "1 In–O, 4 Ga–O and 3 Zn–O", "bonds_made": "1 In–O, 2 Ga–O and 4 Zn–O"}, "atoms_within_3.5_Å_xyz": "H 0.00 0.00 0.00; Ga 1.42 0.66 -0.40; Zn 0.37 -1.28 1.13; O -1.91 0.42 1.60; O 1.71 1.55 1.32; O -0.37 -0.32 -2.65; O 2.36 -0.75 -1.22; O 0.07 -2.78 0.00; In 0.29 -2.15 -1.92; O -2.48 -1.44 -0.93; O 1.68 1.88 -1.67; Zn -1.99 2.16 0.79; O 2.38 -1.22 1.66; O -0.12 -1.39 2.93; O -0.80 3.16 -0.69; Zn -2.35 -0.36 -2.51", "H's_wavenumbers_cm⁻¹": [1690, 1104, 727], "formation_energy_eV": {"r²SCAN": 0.58, "HSE06": 0.31, "DD-PBE0": -0.15, "HISS": -0.34, "HSE06, relaxed": 0.28}, "of_which_the_images'_correction_in_r²SCAN_eV": 0.06}, {"charge": "−1", "searched_as": "a hydroxyl beside two trapped electrons", "starting_structures": "93, of which 37 gave electrons to the conduction band, 13 went to another place or bonding and 2 trapped their charge elsewhere in the film", "hydrogen_is": "a hydroxyl", "hydrogen": [{"nearest_O_Å": 0.973, "next_O_Å": 2.18, "between_those_O_Å": 2.79, "nearest_O's_metals": "Ga at 2.15 Å (3 O), In at 2.30 Å (5 O), In at 2.40 Å (6 O)", "Bader_charge_e": 0.58}], "trapped_electrons": {"of_the_highest_filled_level": "Ga with 3 O has 20% (and gains 0.78 e), Zn with 3 O has 15% (and gains 0.40 e)", "closest_of_those_metals": "Ga–Zn at 2.43 Å, against 3.02 in the perfect film"}, "from_the_chosen_site_Å": 2.73, "film's_change": {"furthest_move": "O by 2.10 Å", "move_over_0.5_Å": "1 O and 1 Zn", "bonds_broken": "1 In–O, 1 Ga–O and 1 Zn–O", "bonds_made": "1 Ga–O and 2 Zn–O"}, "atoms_within_3.5_Å_xyz": "H 0.00 0.00 0.00; O 0.46 -0.42 0.75; O 0.67 1.95 -0.71; O -1.70 0.71 -1.58; In 2.00 1.29 0.80; Ga -1.03 -0.52 2.29; Ga -0.01 1.32 -2.31; O -1.15 -2.06 -1.28; In 0.17 -2.74 0.24; Ga -2.53 -0.84 -1.16; O 0.87 -0.09 -3.06; O -1.29 -2.36 1.83; O 0.70 2.68 1.97", "H's_wavenumbers_cm⁻¹": [3628, 924, 764], "trapped_electrons'_Kohn–Sham_level_eV": {"r²SCAN": -0.86, "HSE06": -1.62, "DD-PBE0": -2.5, "HISS": -2.26, "HSE06, relaxed": -1.66}, "formation_energy_eV": {"r²SCAN": 0.47, "HSE06": 0.34, "DD-PBE0": -0.07, "HISS": 0.03, "HSE06, relaxed": 0.3}, "of_which_the_images'_correction_in_r²SCAN_eV": 0.07, "to_add_for_a_free_energy_eV": {"for its H, against 0.05 bar of H₂": {"100 °C": 0.45}}, "relaxed_at_+1,_in_r²SCAN_at_the_lower_cutoff": {"over_the_form_given_at_+1_eV": 0.64, "film's_furthest_atom_from_its_first_place_Å": 0.7}}], "level_(+1/−1)_from_the_conduction_edge_eV": {"r²SCAN": 0.74, "HSE06": 0.57, "DD-PBE0": 0.14, "HISS": 0.08, "HSE06, relaxed": 0.53}, "that_level_with_each_form_at_−1_eV": {"searched as H⁻ on metal": {"r²SCAN": 0.79, "HSE06": 0.57, "DD-PBE0": 0.14, "HISS": 0.08, "HSE06, relaxed": 0.53}, "searched as a hydroxyl beside two trapped electrons": {"r²SCAN": 0.74, "HSE06": 0.58, "DD-PBE0": 0.19, "HISS": 0.27, "HSE06, relaxed": 0.53}}, "stable_charge_at_the_conduction_edge,_before_any_hop": {"r²SCAN": "+1", "HSE06": "+1", "DD-PBE0": "+1", "HISS": "+1", "HSE06, relaxed": "+1"}, "those_methods_agree_on_it": true, "notes": ["At charge +1, it settled outside the places or the bonding that were searched, and the values are for where it went.", "In the first form at −1, the film doesn't go back once the defect is undone, but in r²SCAN stays 0.54 eV over where it began."], "note_on_the_runs": "A run of rough relaxations has up to four, with the time of all and the steps of the longest.", "run_times": ["rough r²SCAN relaxations of a search, in our DFT code, 46 runs (168 to 169 atoms): 67 to 3,683 s each on 4 vCPUs (AMD EPYC, Intel Xeon).", "relaxations with a learned potential, and not DFT, 2 runs (169 atoms): 6 to 7 s each on one shared H100.", "rough r²SCAN relaxations of a search, in our DFT code, 14 runs (168 to 169 atoms): 47 to 235 s each on 8 vCPUs (AMD EPYC).", "r²SCAN relaxation and single point, in our DFT code, 6 runs (168 to 169 atoms): 179 to 228 s each on 8 vCPUs (AMD EPYC).", "single points in HSE06, DD-PBE0, HISS, with the search for lower states, in our DFT code, 3 runs (168 to 169 atoms): 38 to 54 s each on one H200.", "HSE06 relaxation and single point, in our DFT code, 3 runs (168 to 169 atoms): 22 to 26 s each on one H200.", "r²SCAN force constants by finite differences, in our DFT code, 3 runs (169 atoms): 177 to 753 s each on 8 vCPUs (AMD EPYC, Intel Xeon).", "the molecule H₂ in each method, in our DFT code (2 atoms): 114 s on 8 vCPUs (AMD EPYC).", "single points in HSE06, DD-PBE0, HISS, with the search for lower states, in our DFT code (169 atoms): 43 s on one H100.", "HSE06 relaxation and single point, in our DFT code (169 atoms): 36 s on one H100.", "single points in r²SCAN, HSE06, DD-PBE0, HISS, with the search for lower states, in our DFT code (168 atoms): 125 s on one H200.", "single points in HSE06, with the search for lower states, in our DFT code (168 atoms): 37 s on one H200."]}